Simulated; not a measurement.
{"formula": "SrTa2O6", "space_group": "C2/m", "property": "Bader charges", "method": {"name": "r²SCAN, with Bader's analysis of the density", "program": "our DFT code", "known_error": "In our tests on over 100 crystals, our DFT code's and VASP's mean charges of an element differed by 0.01 e in the median, and by about 0.3 e at most, in perchlorates, where our DFT code's match a calculation with all the electrons."}, "notes": ["Sites are numbered by element in the order of the structure's list, and are given only where an element's atoms differ by 0.05 e or more.", "A Bader charge is not an oxidation state: in a salt it's usually smaller, and in an alloy it also counts how the atoms share the space.", "Our own script averages the atoms' charges, and gives any maximum of the density on a bond between two like atoms of a non-metal or metalloid to those atoms.", "The values leave out spin–orbit coupling.", "The remaining notes are on the crystal's structure and ground state.", "In a wide-gap oxide of Ti, V, Nb, Ta, Mo or W, the gap in r²SCAN is typically 0 to 15% below the measured edge of absorption, by our tests."], "values": {"mean_charges_e": {"Sr": 1.69, "Ta": 2.96, "O": -1.27}, "charges_of_unlike_sites_e": {"O1": -1.26, "O2": -1.31, "O3": -1.24}, "mean_basin_volumes_Å3": {"Sr": 17.4, "Ta": 9.6, "O": 16.0}}, "structure": {"cell": {"a": 9.982, "b": 3.864, "c": 7.558, "beta": 114.86}, "sites": [["Sr", "2a", 0, 0, 0], ["Ta", "4i", 0.1762, 0, 0.6171], ["O", "4i", 0.0129, 0, 0.6752], ["O", "4i", 0.3005, 0, 0.4363], ["O", "4i", 0.3258, 0, 0.8604]], "relaxed_in": "r²SCAN", "starting_structure": "a calculated one from the Alexandria database"}, "ground_state": {"method": "r²SCAN", "program": "our DFT code", "energy_above_hull_meV_per_atom": 54, "magnetic_order": "none"}, "notes_on_the_results": {"notes": ["The remaining notes are on the crystal's structure and ground state.", "The crystal lies 54 meV per atom above another structure of this formula, a measured one (COD 1534928) in space group Pnma."]}, "run_times": {"this_property": ["Our DFT code, r²SCAN single point with Bader charges (9 atoms, 288 k-points): 13 s on 4 vCPUs (AMD EPYC)."]}}